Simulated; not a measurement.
{"material": "amorphous La₀.₈Zn₀.₂O₁.₄ on GaN", "family": "amorphous insulators on GaN and silicon carbide", "design": {"channel": "GaN", "host": "La", "guest": "Zn", "share": 0.2, "nitrogen": 0}, "what": "one periodic stack of amorphous La₀.₈Zn₀.₂O₁.₄ and GaN(0001), with two interfaces", "formula": "Ga120La32Zn8H18N120O65", "method": "Quenched from the melt with the learned potential PET-MAD, and partly relaxed in r²SCAN with the channel's inner planes held. The barriers use this stack's line-up, HSE06 edges for the channel, and dielectric-dependent PBE0 edges for the vibrating glass. The channel is two mirrored halves, whose backs are capped with hydrogen and face each other across a gap.", "check_against_measurements": {"summary": "Barriers for holes were compared with 18 photoemission values from three groups, mostly of simple oxides on GaN. A change of insulator within one group's values was 0.63 eV off, against 1.03 eV for predicting no change, but among the metal oxides alone it was hardly better than predicting no change. Barriers for electrons failed the same check (1.6 eV off, no better than no change), and oxynitrides, the interface's own dipole and the other properties are unchecked.", "properties": {"barrier for holes": {"bar": "missed, with an error in a change of 0.63 eV, where 0.5 was allowed and predicting no change gives 1.03", "least_change_taken_as_resolved": "0.65 eV"}}, "failed": {"barrier for electrons": "an error in a change of 1.63 eV, against a bar of 0.50 and 1.60 for predicting no change"}}, "known_limit": "Against 12 measured cases on GaN and SiC, ten of this method's conduction edges were within about 0.8 eV, as often high as low. MgO's was about 3 eV too low, and that of an oxide of Al and Ti 1.5 eV too high. So a change in the barrier for electrons between insulators was no better than predicting none.", "caveats": ["By our own rule, a cell is partly crystallised if its cations' strongest Bragg peak is over half a perfect crystal's. Glassy ones have 0.15 to 0.4 of it, and some lie between.", "The hybrid's gaps of these glasses can miss those of real films by about 2 eV either way. Silica's is 9.9 eV against a measured 8.9 (Afanas'ev and Stesmans, 2000), and MgO's barriers on GaN are 2.3 eV for holes and 0.1 for electrons, against a measured 1.2 and 2.8 (Supardan and colleagues, 2019)."], "against_photoemission": "This very pair wasn't compared. In the check's La₂O₃ on GaN, the barrier for holes is 0.97 eV below one group's measured value. This design may miss by another amount.", "quench_ps": 13.8, "partly_crystallised": false, "strongest_bragg_peak_of_the_cations": 0.344, "barriers_ev": {"electrons": 0.862, "holes": 0.809}, "r2scan_gap_at_one_k_point_ev": 2.396, "largest_force_left_ev_angstrom": 0.117, "structure_from_learned_potential": {"lattice_angstrom": [[9.567, 5.524, 0.0], [-9.567, 5.524, 0.0], [0.0, 0.0, 46.866]], "sites_fractional": [["Ga", 0.9943, 0.4941, 0.5868], ["Ga", 0.1596, 0.8236, 0.5975], ["Ga", 0.0027, 0.9992, 0.5983], ["Ga", 0.161, 0.3296, 0.5997], ["Ga", 0.3303, 0.6587, 0.5982], ["Ga", 0.3338, 0.1687, 0.5976], ["Ga", 0.5031, 0.5003, 0.5988], ["Ga", 0.666, 0.8319, 0.599], ["Ga", 0.4912, 0.993, 0.601], ["Ga", 0.6617, 0.3286, 0.5998], ["Ga", 0.8332, 0.6661, 0.5987], ["Ga", 0.8249, 0.1609, 0.6015], ["N", 0.165, 0.6609, 0.5832], ["N", 0.327, 0.9948, 0.5855], ["N", 0.1654, 0.1673, 0.5847], ["N", 0.3308, 0.4931, 0.5852], ["N", 0.4962, 0.8293, 0.5858], ["N", 0.5011, 0.3335, 0.5844], ["N", 0.6677, 0.6667, 0.5847], ["N", 0.8338, 0.0005, 0.5859], ["N", 0.66, 0.1604, 0.5861], ["N", 0.8281, 0.4972, 0.5844], ["N", 0.9979, 0.8305, 0.5842], ["N", 0.9929, 0.3254, 0.5848], ["Ga", 0.1697, 0.6691, 0.5415], ["Ga", 0.3334, 0.9999, 0.5437], ["Ga", 0.1667, 0.1667, 0.5433], ["Ga", 0.3333, 0.4987, 0.5436], ["Ga", 0.5003, 0.8337, 0.5439], ["Ga", 0.5001, 0.3336, 0.5432], ["Ga", 0.6665, 0.667, 0.5434], ["Ga", 0.8334, 0.0, 0.544], ["Ga", 0.6657, 0.1654, 0.5443], ["Ga", 0.8289, 0.4998, 0.542], ["Ga", 0.9996, 0.8334, 0.543], ["Ga", 0.9993, 0.3283, 0.5422], ["N", 0.0, 0.5, 0.5296], ["N", 0.1667, 0.8333, 0.5296], ["N", 0.0, 0.0, 0.5296], ["N", 0.1667, 0.3333, 0.5296], ["N", 0.3333, 0.6667, 0.5296], ["N", 0.3333, 0.1667, 0.5296], ["N", 0.5, 0.5, 0.5296], ["N", 0.6667, 0.8333, 0.5296], ["N", 0.5, 0.0, 0.5296], ["N", 0.6667, 0.3333, 0.5296], ["N", 0.8333, 0.6667, 0.5296], ["N", 0.8333, 0.1667, 0.5296], ["Ga", 0.0, 0.5, 0.4878], ["Ga", 0.1667, 0.8333, 0.4878], ["Ga", 0.0, 0.0, 0.4878], ["Ga", 0.1667, 0.3333, 0.4878], ["Ga", 0.3333, 0.6667, 0.4878], ["Ga", 0.3333, 0.1667, 0.4878], ["Ga", 0.5, 0.5, 0.4878], ["Ga", 0.6667, 0.8333, 0.4878], ["Ga", 0.5, 0.0, 0.4878], ["Ga", 0.6667, 0.3333, 0.4878], ["Ga", 0.8333, 0.6667, 0.4878], ["Ga", 0.8333, 0.1667, 0.4878], ["N", 0.1667, 0.6667, 0.4742], ["N", 0.3333, 1.0, 0.4742], ["N", 0.1667, 0.1667, 0.4742], ["N", 0.3333, 0.5, 0.4742], ["N", 0.5, 0.8333, 0.4742], ["N", 0.5, 0.3333, 0.4742], ["N", 0.6667, 0.6667, 0.4742], ["N", 0.8333, 1.0, 0.4742], ["N", 0.6667, 0.1667, 0.4742], ["N", 0.8333, 0.5, 0.4742], ["N", 0.0, 0.8333, 0.4742], ["N", 1.0, 0.3333, 0.4742], ["Ga", 0.1667, 0.6667, 0.4324], ["Ga", 0.3333, 1.0, 0.4324], ["Ga", 0.1667, 0.1667, 0.4324], ["Ga", 0.3333, 0.5, 0.4324], ["Ga", 0.5, 0.8333, 0.4324], ["Ga", 0.5, 0.3333, 0.4324], ["Ga", 0.6667, 0.6667, 0.4324], ["Ga", 0.8333, 1.0, 0.4324], ["Ga", 0.6667, 0.1667, 0.4324], ["Ga", 0.8333, 0.5, 0.4324], ["Ga", 0.0, 0.8333, 0.4324], ["Ga", 1.0, 0.3333, 0.4324], ["N", 0.0, 0.5, 0.4188], ["N", 0.1667, 0.8333, 0.4188], ["N", 0.0, 0.0, 0.4188], ["N", 0.1667, 0.3333, 0.4188], ["N", 0.3333, 0.6667, 0.4188], ["N", 0.3333, 0.1667, 0.4188], ["N", 0.5, 0.5, 0.4188], ["N", 0.6667, 0.8333, 0.4188], ["N", 0.5, 0.0, 0.4188], ["N", 0.6667, 0.3333, 0.4188], ["N", 0.8333, 0.6667, 0.4188], ["N", 0.8333, 0.1667, 0.4188], ["Ga", 0.0, 0.5, 0.377], ["Ga", 0.1667, 0.8333, 0.377], ["Ga", 0.0, 0.0, 0.377], ["Ga", 0.1667, 0.3333, 0.377], ["Ga", 0.3333, 0.6667, 0.377], ["Ga", 0.3333, 0.1667, 0.377], ["Ga", 0.5, 0.5, 0.377], ["Ga", 0.6667, 0.8333, 0.377], ["Ga", 0.5, 0.0, 0.377], ["Ga", 0.6667, 0.3333, 0.377], ["Ga", 0.8333, 0.6667, 0.377], ["Ga", 0.8333, 0.1667, 0.377], ["N", 0.1667, 0.6667, 0.3634], ["N", 0.3333, 1.0, 0.3634], ["N", 0.1667, 0.1667, 0.3634], ["N", 0.3333, 0.5, 0.3634], ["N", 0.5, 0.8333, 0.3634], ["N", 0.5, 0.3333, 0.3634], ["N", 0.6667, 0.6667, 0.3634], ["N", 0.8333, 1.0, 0.3634], ["N", 0.6667, 0.1667, 0.3634], ["N", 0.8333, 0.5, 0.3634], ["N", 0.0, 0.8333, 0.3634], ["N", 1.0, 0.3333, 0.3634], ["H", 0.3333, 1.0, 0.3416], ["H", 0.1667, 0.1667, 0.3416], ["H", 0.3333, 0.5, 0.3416], ["H", 0.5, 0.8333, 0.3416], ["H", 0.6667, 0.6667, 0.3416], ["H", 0.6667, 0.1667, 0.3416], ["H", 0.8333, 0.5, 0.3416], ["H", 0.0, 0.8333, 0.3416], ["H", 1.0, 0.3333, 0.3416], ["Ga", 0.0067, 0.4997, 0.9981], ["Ga", 0.1789, 0.833, 0.9977], ["Ga", 0.0063, 0.9982, 0.0006], ["Ga", 0.1619, 0.3273, 0.9987], ["Ga", 0.3412, 0.6654, 0.9992], ["Ga", 0.3381, 0.1651, 0.009], ["Ga", 0.4924, 0.4891, 0.9988], ["Ga", 0.671, 0.8295, 0.998], ["Ga", 0.5278, 0.0063, 0.002], ["Ga", 0.6709, 0.3371, 0.0006], ["Ga", 0.8379, 0.6661, 0.9962], ["Ga", 0.8167, 0.1601, 0.0031], ["N", 0.1733, 0.6657, 0.0126], ["N", 0.3476, 0.0005, 0.0123], ["N", 0.1705, 0.1659, 0.0144], ["N", 0.3285, 0.493, 0.0133], ["N", 0.5075, 0.8321, 0.0139], ["N", 0.5033, 0.3335, 0.0149], ["N", 0.6662, 0.659, 0.0116], ["N", 0.8368, 0.9995, 0.013], ["N", 0.6679, 0.1775, 0.0183], ["N", 0.8408, 0.5035, 0.0124], ["N", 0.0076, 0.8309, 0.0123], ["N", 0.9941, 0.3266, 0.0125], ["Ga", 0.1675, 0.6661, 0.0546], ["Ga", 0.3346, 0.9973, 0.056], ["Ga", 0.1651, 0.1671, 0.0565], ["Ga", 0.3329, 0.4991, 0.055], ["Ga", 0.501, 0.8322, 0.0555], ["Ga", 0.5031, 0.3361, 0.0567], ["Ga", 0.6672, 0.6657, 0.0541], ["Ga", 0.8332, 0.9992, 0.0553], ["Ga", 0.6668, 0.1683, 0.0581], ["Ga", 0.8352, 0.5014, 0.0545], ["Ga", 0.0004, 0.8316, 0.0545], ["Ga", 0.9994, 0.3334, 0.0549], ["N", 0.0, 0.5, 0.0691], ["N", 0.1667, 0.8333, 0.0691], ["N", 0.0, 0.0, 0.0691], ["N", 0.1667, 0.3333, 0.0691], ["N", 0.3333, 0.6667, 0.0691], ["N", 0.3333, 0.1667, 0.0691], ["N", 0.5, 0.5, 0.0691], ["N", 0.6667, 0.8333, 0.0691], ["N", 0.5, 0.0, 0.0691], ["N", 0.6667, 0.3333, 0.0691], ["N", 0.8333, 0.6667, 0.0691], ["N", 0.8333, 0.1667, 0.0691], ["Ga", 0.0, 0.5, 0.1108], ["Ga", 0.1667, 0.8333, 0.1108], ["Ga", 0.0, 0.0, 0.1108], ["Ga", 0.1667, 0.3333, 0.1108], ["Ga", 0.3333, 0.6667, 0.1108], ["Ga", 0.3333, 0.1667, 0.1108], ["Ga", 0.5, 0.5, 0.1108], ["Ga", 0.6667, 0.8333, 0.1108], ["Ga", 0.5, 0.0, 0.1108], ["Ga", 0.6667, 0.3333, 0.1108], ["Ga", 0.8333, 0.6667, 0.1108], ["Ga", 0.8333, 0.1667, 0.1108], ["N", 0.1667, 0.6667, 0.1245], ["N", 0.3333, 1.0, 0.1245], ["N", 0.1667, 0.1667, 0.1245], ["N", 0.3333, 0.5, 0.1245], ["N", 0.5, 0.8333, 0.1245], ["N", 0.5, 0.3333, 0.1245], ["N", 0.6667, 0.6667, 0.1245], ["N", 0.8333, 1.0, 0.1245], ["N", 0.6667, 0.1667, 0.1245], ["N", 0.8333, 0.5, 0.1245], ["N", 0.0, 0.8333, 0.1245], ["N", 1.0, 0.3333, 0.1245], ["Ga", 0.1667, 0.6667, 0.1663], ["Ga", 0.3333, 1.0, 0.1663], ["Ga", 0.1667, 0.1667, 0.1663], ["Ga", 0.3333, 0.5, 0.1663], ["Ga", 0.5, 0.8333, 0.1663], ["Ga", 0.5, 0.3333, 0.1663], ["Ga", 0.6667, 0.6667, 0.1663], ["Ga", 0.8333, 1.0, 0.1663], ["Ga", 0.6667, 0.1667, 0.1663], ["Ga", 0.8333, 0.5, 0.1663], ["Ga", 0.0, 0.8333, 0.1663], ["Ga", 1.0, 0.3333, 0.1663], ["N", 0.0, 0.5, 0.1799], ["N", 0.1667, 0.8333, 0.1799], ["N", 0.0, 0.0, 0.1799], ["N", 0.1667, 0.3333, 0.1799], ["N", 0.3333, 0.6667, 0.1799], ["N", 0.3333, 0.1667, 0.1799], ["N", 0.5, 0.5, 0.1799], ["N", 0.6667, 0.8333, 0.1799], ["N", 0.5, 0.0, 0.1799], ["N", 0.6667, 0.3333, 0.1799], ["N", 0.8333, 0.6667, 0.1799], ["N", 0.8333, 0.1667, 0.1799], ["Ga", 0.0, 0.5, 0.2217], ["Ga", 0.1667, 0.8333, 0.2217], ["Ga", 0.0, 0.0, 0.2217], ["Ga", 0.1667, 0.3333, 0.2217], ["Ga", 0.3333, 0.6667, 0.2217], ["Ga", 0.3333, 0.1667, 0.2217], ["Ga", 0.5, 0.5, 0.2217], ["Ga", 0.6667, 0.8333, 0.2217], ["Ga", 0.5, 0.0, 0.2217], ["Ga", 0.6667, 0.3333, 0.2217], ["Ga", 0.8333, 0.6667, 0.2217], ["Ga", 0.8333, 0.1667, 0.2217], ["N", 0.1667, 0.6667, 0.2353], ["N", 0.3333, 1.0, 0.2353], ["N", 0.1667, 0.1667, 0.2353], ["N", 0.3333, 0.5, 0.2353], ["N", 0.5, 0.8333, 0.2353], ["N", 0.5, 0.3333, 0.2353], ["N", 0.6667, 0.6667, 0.2353], ["N", 0.8333, 1.0, 0.2353], ["N", 0.6667, 0.1667, 0.2353], ["N", 0.8333, 0.5, 0.2353], ["N", 0.0, 0.8333, 0.2353], ["N", 1.0, 0.3333, 0.2353], ["H", 0.3333, 1.0, 0.2571], ["H", 0.1667, 0.1667, 0.2571], ["H", 0.3333, 0.5, 0.2571], ["H", 0.5, 0.8333, 0.2571], ["H", 0.6667, 0.6667, 0.2571], ["H", 0.6667, 0.1667, 0.2571], ["H", 0.8333, 0.5, 0.2571], ["H", 0.0, 0.8333, 0.2571], ["H", 1.0, 0.3333, 0.2571], ["O", 0.1873, 0.1431, 0.6877], ["La", 0.5014, 0.166, 0.8036], ["O", 0.8097, 0.5733, 0.8816], ["O", 0.3838, 0.6749, 0.9613], ["La", 0.1323, 0.4554, 0.8025], ["O", 0.759, 0.9116, 0.7625], ["La", 0.4757, 0.7644, 0.667], ["La", 0.9762, 0.196, 0.8661], ["O", 0.9413, 0.259, 0.9107], ["O", 0.2832, 0.0703, 0.9119], ["O", 0.9474, 0.7562, 0.779], ["La", 0.9674, 0.1298, 0.6713], ["O", 0.1262, 0.2866, 0.9605], ["O", 0.5571, 0.7203, 0.8826], ["O", 0.0256, 0.5016, 0.9586], ["O", 0.3154, 0.7463, 0.7504], ["La", 0.8368, 0.4726, 0.9298], ["La", 0.2564, 0.5231, 0.7297], ["La", 0.0689, 0.5594, 0.6551], ["La", 0.6667, 0.3424, 0.7347], ["O", 0.4165, 0.5581, 0.6971], ["O", 0.6985, 0.8275, 0.9592], ["O", 0.0691, 0.3102, 0.7101], ["O", 0.2478, 0.0695, 0.8054], ["La", 0.2811, 0.7289, 0.9246], ["O", 0.1369, 0.7796, 0.6361], ["La", 0.6103, 0.3709, 0.8675], ["La", 0.3493, 0.5033, 0.866], ["O", 0.7417, 0.5745, 0.7211], ["O", 0.2861, 0.3661, 0.7675], ["La", 0.2841, 0.2799, 0.9261], ["Zn", 0.8215, 0.3545, 0.7899], ["O", 0.061, 0.0528, 0.7568], ["La", 0.7876, 0.7753, 0.8703], ["La", 0.2723, 0.146, 0.7317], ["O", 0.0188, 0.1936, 0.8048], ["O", 0.8422, 0.666, 0.6381], ["O", 0.0268, 0.8525, 0.8498], ["O", 0.0663, 0.6762, 0.9071], ["O", 0.0208, 0.0063, 0.9617], ["Zn", 0.8387, 0.8297, 0.6516], ["Zn", 0.3453, 0.7569, 0.8218], ["O", 0.2217, 0.856, 0.9592], ["O", 0.4476, 0.115, 0.7532], ["La", 0.0433, 0.861, 0.9312], ["O", 0.8534, 0.6642, 0.9566], ["O", 0.8175, 0.1639, 0.6409], ["Zn", 0.1867, 0.1931, 0.7913], ["Zn", 0.9311, 0.3673, 0.7144], ["O", 0.6603, 0.3232, 0.9618], ["La", 0.5536, 0.9597, 0.7515], ["O", 0.433, 0.9249, 0.7994], ["O", 0.1469, 0.6726, 0.8096], ["O", 0.506, 0.9327, 0.9134], ["Zn", 0.2788, 0.8181, 0.7141], ["La", 0.6882, 0.5092, 0.671], ["Zn", 0.0897, 0.4021, 0.9348], ["O", 0.662, 0.4171, 0.7814], ["La", 0.2258, 0.9828, 0.6612], ["O", 0.4807, 0.1128, 0.8521], ["La", 0.5505, 0.9344, 0.8674], ["O", 0.674, 0.8341, 0.6383], ["O", 0.4573, 0.3755, 0.8301], ["O", 0.3367, 0.1796, 0.6365], ["O", 0.6746, 0.3398, 0.6384], ["O", 0.9724, 0.4065, 0.7587], ["La", 0.519, 0.5239, 0.7946], ["Zn", 0.8293, 0.5945, 0.8023], ["O", 0.7079, 0.1659, 0.7794], ["O", 0.862, 0.4607, 0.8237], ["O", 0.7266, 0.6822, 0.8195], ["O", 0.2661, 0.5001, 0.9124], ["La", 0.5423, 0.6382, 0.9338], ["O", 0.0177, 0.9904, 0.6376], ["O", 0.1322, 0.3233, 0.639], ["O", 0.5155, 0.2846, 0.6965], ["O", 0.1936, 0.2306, 0.874], ["O", 0.2984, 0.6311, 0.6367], ["O", 0.4779, 0.4278, 0.8972], ["O", 0.4693, 0.978, 0.6403], ["La", 0.8554, 0.055, 0.9416], ["O", 0.8547, 0.8971, 0.6905], ["O", 0.6609, 0.2658, 0.9036], ["O", 0.3726, 0.5956, 0.8156], ["La", 0.8913, 0.918, 0.8048], ["O", 0.3175, 0.7646, 0.8634], ["La", 0.0391, 0.6337, 0.8579], ["La", 0.9151, 0.1566, 0.7544], ["La", 0.5138, 0.12, 0.9356], ["O", 0.4547, 0.4376, 0.9607], ["O", 0.1612, 0.8966, 0.7217], ["La", 0.2411, 0.0535, 0.861], ["O", 0.7549, 0.1723, 0.718], ["O", 0.9111, 0.9551, 0.9037], ["O", 0.1059, 0.4335, 0.85], ["O", 0.8622, 0.4366, 0.6861], ["O", 0.4729, 0.9279, 0.7009], ["O", 0.6712, 0.0681, 0.9706], ["O", 0.7912, 0.9712, 0.8457], ["La", 0.6337, 0.1595, 0.6694], ["La", 0.3293, 0.3633, 0.6642], ["O", 0.5171, 0.5099, 0.6378], ["La", 0.1933, 0.8466, 0.7781], ["La", 0.8904, 0.806, 0.7313], ["O", 0.2, 0.6427, 0.6928]]}, "structure_after_r2scan": {"lattice_angstrom": [[9.567, 5.524, 0.0], [-9.567, 5.524, 0.0], [0.0, 0.0, 46.866]], "sites_fractional": [["Ga", 0.9944, 0.4964, 0.5874], ["Ga", 0.1615, 0.8287, 0.5981], ["Ga", 0.001, 0.003, 0.5983], ["Ga", 0.1595, 0.3316, 0.5997], ["Ga", 0.3299, 0.66, 0.5985], ["Ga", 0.3334, 0.1701, 0.5989], ["Ga", 0.5032, 0.5023, 0.5985], ["Ga", 0.664, 0.8334, 0.5993], ["Ga", 0.4926, 0.9955, 0.6008], ["Ga", 0.6618, 0.3323, 0.5999], ["Ga", 0.8338, 0.6712, 0.599], ["Ga", 0.8235, 0.1638, 0.6016], ["N", 0.1648, 0.6639, 0.5837], ["N", 0.3284, 0.9981, 0.5857], ["N", 0.1657, 0.1696, 0.5849], ["N", 0.3302, 0.4947, 0.5851], ["N", 0.4951, 0.8304, 0.5856], ["N", 0.4996, 0.3342, 0.5846], ["N", 0.6678, 0.6695, 0.5846], ["N", 0.8317, 0.0026, 0.5859], ["N", 0.66, 0.164, 0.5859], ["N", 0.8288, 0.5013, 0.5847], ["N", 0.9991, 0.8349, 0.5844], ["N", 0.992, 0.3275, 0.5846], ["Ga", 0.1697, 0.6695, 0.5419], ["Ga", 0.3337, 0.0006, 0.544], ["Ga", 0.167, 0.1669, 0.5436], ["Ga", 0.3332, 0.4989, 0.5437], ["Ga", 0.5001, 0.8338, 0.5439], ["Ga", 0.4996, 0.3334, 0.5435], ["Ga", 0.6666, 0.6674, 0.5435], ["Ga", 0.833, 0.0003, 0.5441], ["Ga", 0.6655, 0.1658, 0.5443], ["Ga", 0.8288, 0.5002, 0.5423], ["Ga", 0.9998, 0.8339, 0.5433], ["Ga", 0.999, 0.3286, 0.5424], ["N", 0.0, 0.5, 0.5296], ["N", 0.1667, 0.8333, 0.5296], ["N", 0.0, 0.0, 0.5296], ["N", 0.1667, 0.3333, 0.5296], ["N", 0.3333, 0.6667, 0.5296], ["N", 0.3333, 0.1667, 0.5296], ["N", 0.5, 0.5, 0.5296], ["N", 0.6667, 0.8333, 0.5296], ["N", 0.5, 0.0, 0.5296], ["N", 0.6667, 0.3333, 0.5296], ["N", 0.8333, 0.6667, 0.5296], ["N", 0.8333, 0.1667, 0.5296], ["Ga", 0.0, 0.5, 0.4878], ["Ga", 0.1667, 0.8333, 0.4878], ["Ga", 0.0, 0.0, 0.4878], ["Ga", 0.1667, 0.3333, 0.4878], ["Ga", 0.3333, 0.6667, 0.4878], ["Ga", 0.3333, 0.1667, 0.4878], ["Ga", 0.5, 0.5, 0.4878], ["Ga", 0.6667, 0.8333, 0.4878], ["Ga", 0.5, 0.0, 0.4878], ["Ga", 0.6667, 0.3333, 0.4878], ["Ga", 0.8333, 0.6667, 0.4878], ["Ga", 0.8333, 0.1667, 0.4878], ["N", 0.1667, 0.6667, 0.4742], ["N", 0.3333, 1.0, 0.4742], ["N", 0.1667, 0.1667, 0.4742], ["N", 0.3333, 0.5, 0.4742], ["N", 0.5, 0.8333, 0.4742], ["N", 0.5, 0.3333, 0.4742], ["N", 0.6667, 0.6667, 0.4742], ["N", 0.8333, 1.0, 0.4742], ["N", 0.6667, 0.1667, 0.4742], ["N", 0.8333, 0.5, 0.4742], ["N", 0.0, 0.8333, 0.4742], ["N", 1.0, 0.3333, 0.4742], ["Ga", 0.1667, 0.6667, 0.4324], ["Ga", 0.3333, 1.0, 0.4324], ["Ga", 0.1667, 0.1667, 0.4324], ["Ga", 0.3333, 0.5, 0.4324], ["Ga", 0.5, 0.8333, 0.4324], ["Ga", 0.5, 0.3333, 0.4324], ["Ga", 0.6667, 0.6667, 0.4324], ["Ga", 0.8333, 1.0, 0.4324], ["Ga", 0.6667, 0.1667, 0.4324], ["Ga", 0.8333, 0.5, 0.4324], ["Ga", 0.0, 0.8333, 0.4324], ["Ga", 1.0, 0.3333, 0.4324], ["N", 0.0, 0.5, 0.4188], ["N", 0.1667, 0.8333, 0.4188], ["N", 0.0, 0.0, 0.4188], ["N", 0.1667, 0.3333, 0.4188], ["N", 0.3333, 0.6667, 0.4188], ["N", 0.3333, 0.1667, 0.4188], ["N", 0.5, 0.5, 0.4188], ["N", 0.6667, 0.8333, 0.4188], ["N", 0.5, 0.0, 0.4188], ["N", 0.6667, 0.3333, 0.4188], ["N", 0.8333, 0.6667, 0.4188], ["N", 0.8333, 0.1667, 0.4188], ["Ga", 0.0, 0.5, 0.377], ["Ga", 0.1667, 0.8333, 0.377], ["Ga", 0.0, 0.0, 0.377], ["Ga", 0.1667, 0.3333, 0.377], ["Ga", 0.3333, 0.6667, 0.377], ["Ga", 0.3333, 0.1667, 0.377], ["Ga", 0.5, 0.5, 0.377], ["Ga", 0.6667, 0.8333, 0.377], ["Ga", 0.5, 0.0, 0.377], ["Ga", 0.6667, 0.3333, 0.377], ["Ga", 0.8333, 0.6667, 0.377], ["Ga", 0.8333, 0.1667, 0.377], ["N", 0.1667, 0.6667, 0.3634], ["N", 0.3333, 1.0, 0.3634], ["N", 0.1667, 0.1667, 0.3634], ["N", 0.3333, 0.5, 0.3634], ["N", 0.5, 0.8333, 0.3634], ["N", 0.5, 0.3333, 0.3634], ["N", 0.6667, 0.6667, 0.3634], ["N", 0.8333, 1.0, 0.3634], ["N", 0.6667, 0.1667, 0.3634], ["N", 0.8333, 0.5, 0.3634], ["N", 0.0, 0.8333, 0.3634], ["N", 1.0, 0.3333, 0.3634], ["H", 0.3333, 1.0, 0.3416], ["H", 0.1667, 0.1667, 0.3416], ["H", 0.3333, 0.5, 0.3416], ["H", 0.5, 0.8333, 0.3416], ["H", 0.6667, 0.6667, 0.3416], ["H", 0.6667, 0.1667, 0.3416], ["H", 0.8333, 0.5, 0.3416], ["H", 0.0, 0.8333, 0.3416], ["H", 1.0, 0.3333, 0.3416], ["Ga", 0.0058, 0.503, 0.9988], ["Ga", 0.1776, 0.8359, 0.9975], ["Ga", 0.0057, 0.001, 0.0002], ["Ga", 0.1607, 0.3302, 0.9988], ["Ga", 0.3408, 0.6684, 0.9993], ["Ga", 0.3379, 0.1679, 0.0082], ["Ga", 0.4908, 0.4903, 0.9988], ["Ga", 0.6704, 0.8319, 0.9978], ["Ga", 0.527, 0.0087, 0.0016], ["Ga", 0.6718, 0.3399, 0.0008], ["Ga", 0.8373, 0.6687, 0.9963], ["Ga", 0.8161, 0.1627, 0.0032], ["N", 0.1737, 0.6696, 0.0129], ["N", 0.3469, 0.0029, 0.0124], ["N", 0.1703, 0.1683, 0.0144], ["N", 0.3281, 0.4957, 0.0135], ["N", 0.5078, 0.8351, 0.014], ["N", 0.5033, 0.3357, 0.015], ["N", 0.665, 0.6608, 0.0116], ["N", 0.8363, 0.0016, 0.0131], ["N", 0.6669, 0.1792, 0.0185], ["N", 0.8404, 0.5066, 0.0129], ["N", 0.0071, 0.834, 0.0124], ["N", 0.9935, 0.3295, 0.0131], ["Ga", 0.1676, 0.6668, 0.0545], ["Ga", 0.3349, 0.9978, 0.0556], ["Ga", 0.165, 0.1673, 0.0562], ["Ga", 0.3327, 0.4995, 0.0548], ["Ga", 0.5012, 0.8327, 0.0553], ["Ga", 0.5029, 0.3361, 0.0565], ["Ga", 0.667, 0.6658, 0.0538], ["Ga", 0.833, 0.9993, 0.055], ["Ga", 0.6666, 0.1684, 0.058], ["Ga", 0.8351, 0.5019, 0.0545], ["Ga", 0.0003, 0.832, 0.0542], ["Ga", 0.999, 0.3335, 0.0549], ["N", 0.0, 0.5, 0.0691], ["N", 0.1667, 0.8333, 0.0691], ["N", 0.0, 0.0, 0.0691], ["N", 0.1667, 0.3333, 0.0691], ["N", 0.3333, 0.6667, 0.0691], ["N", 0.3333, 0.1667, 0.0691], ["N", 0.5, 0.5, 0.0691], ["N", 0.6667, 0.8333, 0.0691], ["N", 0.5, 0.0, 0.0691], ["N", 0.6667, 0.3333, 0.0691], ["N", 0.8333, 0.6667, 0.0691], ["N", 0.8333, 0.1667, 0.0691], ["Ga", 0.0, 0.5, 0.1108], ["Ga", 0.1667, 0.8333, 0.1108], ["Ga", 0.0, 0.0, 0.1108], ["Ga", 0.1667, 0.3333, 0.1108], ["Ga", 0.3333, 0.6667, 0.1108], ["Ga", 0.3333, 0.1667, 0.1108], ["Ga", 0.5, 0.5, 0.1108], ["Ga", 0.6667, 0.8333, 0.1108], ["Ga", 0.5, 0.0, 0.1108], ["Ga", 0.6667, 0.3333, 0.1108], ["Ga", 0.8333, 0.6667, 0.1108], ["Ga", 0.8333, 0.1667, 0.1108], ["N", 0.1667, 0.6667, 0.1245], ["N", 0.3333, 1.0, 0.1245], ["N", 0.1667, 0.1667, 0.1245], ["N", 0.3333, 0.5, 0.1245], ["N", 0.5, 0.8333, 0.1245], ["N", 0.5, 0.3333, 0.1245], ["N", 0.6667, 0.6667, 0.1245], ["N", 0.8333, 1.0, 0.1245], ["N", 0.6667, 0.1667, 0.1245], ["N", 0.8333, 0.5, 0.1245], ["N", 0.0, 0.8333, 0.1245], ["N", 1.0, 0.3333, 0.1245], ["Ga", 0.1667, 0.6667, 0.1663], ["Ga", 0.3333, 1.0, 0.1663], ["Ga", 0.1667, 0.1667, 0.1663], ["Ga", 0.3333, 0.5, 0.1663], ["Ga", 0.5, 0.8333, 0.1663], ["Ga", 0.5, 0.3333, 0.1663], ["Ga", 0.6667, 0.6667, 0.1663], ["Ga", 0.8333, 1.0, 0.1663], ["Ga", 0.6667, 0.1667, 0.1663], ["Ga", 0.8333, 0.5, 0.1663], ["Ga", 0.0, 0.8333, 0.1663], ["Ga", 1.0, 0.3333, 0.1663], ["N", 0.0, 0.5, 0.1799], ["N", 0.1667, 0.8333, 0.1799], ["N", 0.0, 0.0, 0.1799], ["N", 0.1667, 0.3333, 0.1799], ["N", 0.3333, 0.6667, 0.1799], ["N", 0.3333, 0.1667, 0.1799], ["N", 0.5, 0.5, 0.1799], ["N", 0.6667, 0.8333, 0.1799], ["N", 0.5, 0.0, 0.1799], ["N", 0.6667, 0.3333, 0.1799], ["N", 0.8333, 0.6667, 0.1799], ["N", 0.8333, 0.1667, 0.1799], ["Ga", 0.0, 0.5, 0.2217], ["Ga", 0.1667, 0.8333, 0.2217], ["Ga", 0.0, 0.0, 0.2217], ["Ga", 0.1667, 0.3333, 0.2217], ["Ga", 0.3333, 0.6667, 0.2217], ["Ga", 0.3333, 0.1667, 0.2217], ["Ga", 0.5, 0.5, 0.2217], ["Ga", 0.6667, 0.8333, 0.2217], ["Ga", 0.5, 0.0, 0.2217], ["Ga", 0.6667, 0.3333, 0.2217], ["Ga", 0.8333, 0.6667, 0.2217], ["Ga", 0.8333, 0.1667, 0.2217], ["N", 0.1667, 0.6667, 0.2353], ["N", 0.3333, 1.0, 0.2353], ["N", 0.1667, 0.1667, 0.2353], ["N", 0.3333, 0.5, 0.2353], ["N", 0.5, 0.8333, 0.2353], ["N", 0.5, 0.3333, 0.2353], ["N", 0.6667, 0.6667, 0.2353], ["N", 0.8333, 1.0, 0.2353], ["N", 0.6667, 0.1667, 0.2353], ["N", 0.8333, 0.5, 0.2353], ["N", 0.0, 0.8333, 0.2353], ["N", 1.0, 0.3333, 0.2353], ["H", 0.3333, 1.0, 0.2571], ["H", 0.1667, 0.1667, 0.2571], ["H", 0.3333, 0.5, 0.2571], ["H", 0.5, 0.8333, 0.2571], ["H", 0.6667, 0.6667, 0.2571], ["H", 0.6667, 0.1667, 0.2571], ["H", 0.8333, 0.5, 0.2571], ["H", 0.0, 0.8333, 0.2571], ["H", 1.0, 0.3333, 0.2571], ["O", 0.1806, 0.1662, 0.6881], ["La", 0.4947, 0.1848, 0.8037], ["O", 0.8038, 0.5957, 0.8847], ["O", 0.3829, 0.681, 0.9616], ["La", 0.1255, 0.4711, 0.8026], ["O", 0.7473, 0.9344, 0.7621], ["La", 0.4703, 0.7801, 0.6673], ["La", 0.9665, 0.2157, 0.8668], ["O", 0.9332, 0.2699, 0.9122], ["O", 0.2764, 0.0811, 0.9119], ["O", 0.937, 0.7779, 0.7796], ["La", 0.9623, 0.1502, 0.6721], ["O", 0.1178, 0.2911, 0.9611], ["O", 0.5514, 0.7302, 0.8844], ["O", 0.0237, 0.5095, 0.9598], ["O", 0.3066, 0.7648, 0.7506], ["La", 0.8398, 0.4829, 0.9296], ["La", 0.2581, 0.5442, 0.7299], ["La", 0.0705, 0.5696, 0.6555], ["La", 0.6656, 0.3638, 0.735], ["O", 0.4151, 0.5726, 0.6972], ["O", 0.6968, 0.8298, 0.9593], ["O", 0.0685, 0.3362, 0.7102], ["O", 0.2414, 0.086, 0.805], ["La", 0.2847, 0.7404, 0.9246], ["O", 0.1409, 0.7908, 0.6366], ["La", 0.6123, 0.3923, 0.8672], ["La", 0.3436, 0.5181, 0.8662], ["O", 0.7392, 0.5949, 0.7207], ["O", 0.2806, 0.3829, 0.7674], ["La", 0.2711, 0.2854, 0.9254], ["Zn", 0.8154, 0.3782, 0.791], ["O", 0.054, 0.072, 0.7568], ["La", 0.784, 0.7933, 0.8705], ["La", 0.2687, 0.1673, 0.7319], ["O", 0.0096, 0.211, 0.8047], ["O", 0.8454, 0.682, 0.6383], ["O", 0.0298, 0.8668, 0.8532], ["O", 0.0669, 0.6819, 0.908], ["O", 0.0205, 0.0119, 0.9615], ["Zn", 0.8332, 0.8417, 0.652], ["Zn", 0.3365, 0.7721, 0.8214], ["O", 0.2195, 0.8636, 0.9592], ["O", 0.4412, 0.1357, 0.7532], ["La", 0.0423, 0.8694, 0.9298], ["O", 0.8531, 0.6698, 0.9571], ["O", 0.8138, 0.1738, 0.6407], ["Zn", 0.1744, 0.2057, 0.7906], ["Zn", 0.9301, 0.391, 0.714], ["O", 0.6654, 0.3297, 0.9623], ["La", 0.5453, 0.9775, 0.7523], ["O", 0.4262, 0.943, 0.7995], ["O", 0.1379, 0.6898, 0.8096], ["O", 0.5064, 0.9508, 0.9135], ["Zn", 0.2741, 0.8365, 0.7142], ["La", 0.6894, 0.5243, 0.6709], ["Zn", 0.0862, 0.4118, 0.9357], ["O", 0.6567, 0.4371, 0.7816], ["La", 0.1938, 0.9869, 0.6633], ["O", 0.4779, 0.131, 0.8522], ["La", 0.5447, 0.9513, 0.8671], ["O", 0.6661, 0.8363, 0.6384], ["O", 0.4476, 0.3879, 0.831], ["O", 0.3321, 0.1786, 0.6379], ["O", 0.6735, 0.3494, 0.6383], ["O", 0.9637, 0.4269, 0.7595], ["La", 0.5071, 0.5351, 0.7953], ["Zn", 0.8201, 0.6158, 0.8028], ["O", 0.7037, 0.1894, 0.7789], ["O", 0.8446, 0.4795, 0.8256], ["O", 0.7159, 0.702, 0.8201], ["O", 0.2606, 0.5094, 0.9131], ["La", 0.5402, 0.639, 0.9336], ["O", 0.0093, 0.0021, 0.6377], ["O", 0.1275, 0.3291, 0.6386], ["O", 0.5148, 0.3052, 0.6966], ["O", 0.1831, 0.2468, 0.8746], ["O", 0.2994, 0.6324, 0.6369], ["O", 0.471, 0.4355, 0.8974], ["O", 0.4793, 0.9818, 0.6398], ["La", 0.8506, 0.0604, 0.9416], ["O", 0.8571, 0.9166, 0.6903], ["O", 0.6608, 0.2832, 0.9028], ["O", 0.3649, 0.6116, 0.8155], ["La", 0.8689, 0.9376, 0.8038], ["O", 0.3133, 0.7766, 0.8633], ["La", 0.0362, 0.6517, 0.8585], ["La", 0.91, 0.1819, 0.7535], ["La", 0.5121, 0.1371, 0.9345], ["O", 0.4477, 0.4356, 0.9611], ["O", 0.1544, 0.9163, 0.7195], ["La", 0.2375, 0.0754, 0.8606], ["O", 0.7569, 0.1952, 0.7164], ["O", 0.9084, 0.9683, 0.9041], ["O", 0.096, 0.4507, 0.8502], ["O", 0.8654, 0.4636, 0.686], ["O", 0.4713, 0.9455, 0.7017], ["O", 0.6711, 0.0715, 0.971], ["O", 0.7811, 0.9916, 0.8467], ["La", 0.6216, 0.1681, 0.6694], ["La", 0.329, 0.3794, 0.6639], ["O", 0.5179, 0.514, 0.6372], ["La", 0.1838, 0.8657, 0.7789], ["La", 0.8852, 0.8243, 0.7315], ["O", 0.2041, 0.6636, 0.6923]]}, "definitions": "The barrier for holes is the channel's valence edge less the insulator's, and that for electrons is the insulator's conduction edge less the channel's. By our own rule, the glass's valence edge passes over one filled level for every 20 anions, which in oxides usually puts it 0.2 to 0.7 eV under the highest, and with nitrogen can put it further. Its conduction edge passes over up to as many empty levels that are spread over fewer than ten atoms.", "run_times": ["r²SCAN and HSE06 on the channel's crystal (4 atoms): 11 s on 16 vCPUs (Intel Xeon).", "melt, quench and vibrations of the glass with PET-MAD, 6 runs (96 atoms): 1,725 to 1,817 s each on 4 vCPUs (AMD EPYC).", "r²SCAN relaxation of the glass in the DFT code, 6 runs (96 atoms): 185 to 885 s each on 16 vCPUs (AMD EPYC).", "levels of the glass in the DFT code, once with HSE06 and twice with dielectric-dependent PBE0, 6 runs (96 atoms): 302 to 584 s each on 16 vCPUs (AMD EPYC, Intel Xeon).", "melt and quench of the insulator on the channel with PET-MAD, 10 runs (273 atoms): 921 to 1,652 s each on 16 vCPUs (AMD EPYC, Intel Xeon).", "r²SCAN relaxation of the stack in the DFT code, 10 runs (363 atoms): 417 to 1,070 s each on 16 vCPUs (AMD EPYC, Intel Xeon)."]}